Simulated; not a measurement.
{"formula": "Ba4PuN5", "space_group": "I4", "property": "relaxed structure and formation energy", "method": {"name": "r²SCAN", "program": "dft", "known_error": "On compounds of Pa to Cm in our tests, with or without rVV10, it missed over 50 measured formation enthalpies by 0.07 to 0.08 eV per atom and 147 volumes by 2.2% on average."}, "notes": ["A learned potential took the relaxation's first steps, and DFT finished it. No distortion of lower symmetry was looked for, except any that an order of spins or orbitals brings, so the crystal may be unstable against one.", "The values with spin–orbit coupling rest on a further run, with no atom moved and the spins started along c. All the others leave it out. With Pa to Cm we haven't tested the coupling's effect on the formation energy against measurement, and it can differ much between functionals and between programs.", "The hull is built from a list of measured and predicted phases of these elements, in the same method. Most of those were relaxed by a learned potential and then loosely by DFT, which in a few left the potential's cell as it was.", "In our tests the cohesive energies of Th to Cm missed by up to 1 eV per atom.", "The density takes Pu's mass number as 244.", "A label such as N1 counts that element's sites, in the structure's order.", "The formation energy is relative to bcc Ba, distorted δ-Pu (not its usual form, antiferromagnetic in r²SCAN, unlike the real metal) and N₂ molecules.", "Our list of phases has no other structure of this formula, so none was compared.", "A partly filled 5f shell has several states in r²SCAN, and a calculation can end in one that is up to 0.1 eV per atom above the lowest, with another gap and another ranking of the magnetic orders.", "The moments on plutonium are the spins alone, without the orbital moment, which opposes the spin and is usually as large or larger. The real moments on plutonium, and their order, may be quite different, or they may vanish.", "Plutonium has no stable isotope, so this crystal is radioactive.", "Its two gaps alone don't show whether spin–orbit coupling has inverted the bands.", "With spin–orbit coupling a gap in r²SCAN is usually too narrow, unless the bands are inverted, so it needn't be nearer the real one than the gap without.", "r²SCAN can choose the wrong magnetic order, or give one to a crystal that really has none."], "values": {"formation_energy_eV_per_atom": -0.838, "energy_above_hull_meV_per_atom": 30, "cohesive_energy_eV_per_atom": 4.37, "band_gap_eV": 0.81, "gap_is_direct": false, "least_direct_gap_eV": 0.87, "density_g_per_cm3": 7.08, "volume_Å3_per_atom": 20.24, "magnetic_order": "antiferromagnetic", "kind_of_order_is_decided_in_this_method": true, "net_moment_μB_per_formula_unit": 0.0, "formation_energy_with_spin_orbit_eV_per_atom": -0.884, "band_gap_with_spin_orbit_eV": 0.48, "dimensions_of_bonding": 3, "is_polar": true, "nearest_neighbours_Å": {"Pu–N": 2.05, "Ba–N": 2.72}, "neighbours": {"Ba": "6 N (5 at 2.72 to 2.85 and 1 at 3.38 Å)", "Pu": "5 N (4 at 2.05 and 1 at 2.17 Å) [PuN₅ square pyramid]", "N1": "1 Pu at 2.17 Å and 4 Ba at 2.72 Å", "N2": "1 Pu at 2.05 Å and 5 Ba (4 at 2.72 to 2.85 and 1 at 3.38 Å)"}, "shortest_distances_of_other_pairs_Å": {"Ba–Ba": 3.77, "Ba–Pu": 3.79}, "lowest_mixture_of_other_formulas": [{"formula": "BaPuN2", "space_group": "P6_3/mmc", "share_of_atoms": 0.4, "formation_energy_eV_per_atom": -1.197, "structure_is_by_analogy": true}, {"formula": "Ba12N7", "space_group": "P2/m", "share_of_atoms": 0.335, "formation_energy_eV_per_atom": -0.624, "structure_is_from": "our own calculations"}, {"formula": "BaN2", "space_group": "C2/c", "share_of_atoms": 0.265, "formation_energy_eV_per_atom": -0.68, "structure_is_from": "the Materials Project"}], "energy_above_that_mixture_meV_per_atom": 30}, "structure": {"cell": {"a": 8.529, "c": 5.565}, "sites": [["Ba", "8c", 0.1027, 0.2948, 0], ["Pu", "2a", 0, 0, 0.4856], ["N", "2a", 0, 0, 0.0953], ["N", "8c", 0.0792, 0.2268, 0.5004]], "relaxed_in": "r²SCAN", "before_relaxation": {"source": "a calculated one from the Alexandria database", "space_group": "I4", "cell": {"a": 8.649, "c": 5.631}, "sites": [["Ba", "8c", 0.1071, 0.2934, 0], ["Pu", "2a", 0, 0, 0.4843], ["N", "2a", 0, 0, 0.1049], ["N", "8c", 0.0766, 0.2277, 0.5019]]}}, "notes_on_the_results": {"notes": ["Through its 6 N, Ba shares edges with 9 Ba and 2 Pu, and corners with 5 Ba (Ba–N–Ba 153 to 157°) and 2 Pu. Through its 5 N, Pu shares edges with 8 Ba, and corners with 8 Ba.", "Its gap is called direct or indirect in the zone of the magnetic cell, which is twice as large as the crystal's primitive cell and folds its bands. r²SCAN puts the filled 5f levels of plutonium too high and the empty ones too low, so the real gap may be much wider than r²SCAN's."]}, "run_times": {"relaxation_and_ground_state": ["The learned potential PET-OMat, first guess at the structure, which DFT may not use (10 atoms): 10 s on 4 vCPUs (AMD EPYC).", "r²SCAN single point, 7 runs: from 21 s (10 atoms, 81 k-points, light settings) to 2.0 min (10 atoms, 180 k-points, spin-polarised) on 4 vCPUs (Intel Xeon), summing to 7.4 min.", "r²SCAN single point, 8 runs (spin-polarised): from 24 s (20 atoms, 40 k-points, light settings) to 2.1 min (20 atoms, 48 k-points, light settings) on 16 vCPUs, summing to 9.2 min.", "r²SCAN relaxation (10 atoms, 96 k-points, spin-polarised, 8 steps): 93 s on 16 vCPUs (Intel Xeon).", "r²SCAN single point with band energies, 4 runs (20 atoms, spin-polarised): from 56 s (40 k-points, bands at 14 k-points) to 5.3 min (128 k-points, bands at 198 k-points) on 16 vCPUs, summing to 14 min.", "r²SCAN+SOC single point with band energies, 2 runs (20 atoms, 40 k-points): 4.9 min (bands at 14 k-points) and 31 min (with a search for the band edges over many further k-points) on 16 vCPUs (Intel Xeon).", "Together these used 17 vCPU-hours."]}}